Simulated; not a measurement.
{"formula": "PbTe", "space_group": "Fm-3m", "property": "point defect", "of": {"defect": "I on Te's site"}, "method": {"name": "r²SCAN+rVV10 supercell at one k-point, searched from several starting structures in PBEsol, corrected for its size, and set against HSE06's band edges, with the energies of the states that are stable or nearly so from a larger supercell of 128 atoms", "program": "VASP 6.6.1, with our DFT code for the band edges and the permittivity, and pydefect 0.10.1 for the correction", "known_error": "Twenty donors' levels were 0.15 eV from measured ones on average, but the seven deeper than 0.1 eV were 0.4 off and the worst 1.4; formation energies were 0.5 eV off for Schottky and Frenkel pairs, nearly all in halides, and a like calculation of neutral oxygen vacancies was 0.8 eV off; those tests had no larger supercell."}, "notes": ["Charges from +1 to −1 were calculated, in a supercell of 54 atoms whose images lie 13.8 Å apart. There, at one mean-value k-point, away from Γ, VASP relaxed seven defect structures with PBEsol, and then, with r²SCAN+rVV10, the best at each charge that the defect held. A relaxation stops, often at its first step in the second functional, once it is predicted to gain under 4 meV more in the first or 8 meV in the second, and that gain is counted. One that runs out of steps may have up to 50 meV left. The size correction (after Kumagai and Oba) uses a static permittivity of over 200.", "Only the nearest neighbours are listed, so longer bonds may be left out.", "The remaining notes are on the crystal's structure and ground state.", "The ground state's two gaps alone don't show whether spin–orbit coupling has inverted the bands.", "Without spin–orbit coupling, the gap in r²SCAN+rVV10 of a compound of Pb, Bi or Po can be far wider than the real one, as it is in PbTe and Bi₂Te₃.", "With spin–orbit coupling a gap in r²SCAN+rVV10 is usually too narrow, unless the bands are inverted, so it needn't be nearer the real one than the gap without."], "caution": "Some of these results are doubtful; see the notes after them.", "values": {"host_band_gap_eV": 1.15, "stable_charges": [1, 0], "further_charges_may_be_stable": true, "transition_levels": [{"charges": "+1/0", "above_valence_band_eV": 1.15, "below_conduction_band_eV": 0.0, "kind": "shallow donor"}], "formation_energy_with_fermi_level_at_valence_band_top_eV": {"+1": -0.63, "0": 0.52}, "formation_energy_with_fermi_level_in_mid_gap_eV": -0.06, "growth_for_these_energies": {"favours_the_defect": "most", "chemical_potentials_from_elements_at_0_K_eV": {"I": -1.1, "Te": -0.98}, "in_equilibrium_with": ["elemental Pb", "solid PbI₂ from the Materials Project"]}}, "structure": {"cell": {"a": 6.492}, "sites": [["Pb", "4a", 0, 0, 0], ["Te", "4b", 0.5, 0.5, 0.5]], "relaxed_in": "r²SCAN+rVV10", "starting_structure": "a measured one from the Crystallography Open Database"}, "ground_state": {"method": "r²SCAN+rVV10", "program": "our DFT code", "energy_above_hull_meV_per_atom": 0, "magnetic_order": "none"}, "notes_on_the_results": {"notes": ["Aligned by the mean electrostatic potential, HSE06's valence-band top lies 0.13 eV below r²SCAN+rVV10's, and its conduction-band bottom 0.01 eV above r²SCAN+rVV10's, whose gap is 1.02 eV with the supercell's settings. These values leave out spin–orbit coupling, which narrows the ground state's gap by 0.93 eV. Unless it is said below, a deep level stays put while those edges move, so its depth changes by that edge's shift.", "With r²SCAN+rVV10, VASP also relaxed the states that are stable or nearly so in a larger supercell, of 128 atoms whose images lie 18.4 Å apart, and corrected them likewise. That changed their energies by +0.01 eV at +1. The results include those changes, while the structures and any other state's energy are the first cell's. Counting from the valence-band top, the first cell alone gave (+1/0) shallow, under 0.01 eV from the conduction-band bottom by a hydrogen-like model.", "The level (+1/0) is shallow: no deeper state of its electron was found by a search that began in PBEsol, and a hydrogen-like model with a calculated band mass of 0.19 free-electron masses binds it by under 0.01 eV.", "At a charge of +1, it has 6 Pb at 3.41 Å, where Te had 6 Pb at 3.25 Å.", "At a charge of −1 the extra electrons spread widely from each of the search's usual starting structures that settled in PBEsol, whose conduction band lies too low. So three distorted starting structures were relaxed again at a k-point where that band lies 0.48 eV higher. None gave a settled structure with those electrons localised in the gap. A DX centre isn't ruled out.", "I₂ is taken as no richer than at 1000 K and 1 bar, and all else is at 0 K. With the Fermi level less than 0.63 eV above the valence-band top its energy is below zero, so it would form until it had pushed the Fermi level back."]}, "run_times": {"this_property": ["Our DFT code, r²SCAN single point, 2 runs (2 atoms): 3 s (8×8×8 k-mesh) and 6 s (5×5×5 k-mesh) on 4 vCPUs (Intel Xeon).", "Our DFT code, r²SCAN single point with band energies, 3 runs (2 atoms): from 3 s (5×5×5 k-mesh, bands at 47 k-points) to 5 s (5×5×5 k-mesh, bands at 13 k-points) on 4 vCPUs, summing to 12 s.", "Our DFT code, HSE06 single point with band energies (2 atoms, 6×6×6 k-mesh, bands at 1 k-point): 8 s on 16 vCPUs (AMD EPYC).", "Our DFT code, r²SCAN DFPT Γ-point phonons, permittivity and Born charges with their ground state (2 atoms, 7×7×7 k-mesh, 11×11×11 k-mesh for the density and further k-points of its own for the field's response): 38 s on 4 vCPUs (AMD EPYC).", "Our DFT code, r²SCAN DFPT Γ-point phonons with their ground state (2 atoms, 11×11×11 k-mesh): 12 s on 4 vCPUs (AMD EPYC).", "pydefect, finite-size charge corrections, 7 runs: 2 s each on 4 vCPUs, summing to 14 s.", "Its runs, timed or not, include those on the perfect crystal, and any on an element, but not those behind its hull of competing phases."]}}